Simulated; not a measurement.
{"formula": "Ni4Al3Si", "space_group": "R3", "property": "electric field gradients and quadrupole couplings", "method": {"name": "r²SCAN", "program": "our DFT code", "known_error": "In our tests on 74 crystals, 83 quadrupole couplings of various elements lay typically 10% from the measured ones, and within 25% four times in five, though small ones can be far off."}, "notes": ["The gradients are for atoms at rest. Vzz is the tensor's principal value of largest size. A coupling is the size of eQVzz/h, for the isotope's tabulated quadrupole moment Q (Stone, IAEA, INDC(NDS)-0833, 2021). A site's number counts its element's sites in the structure's order."], "caution": "Some of these results are doubtful; see the notes after them.", "values": {"sites": {"Ni1": {"Vzz_1e21_V_per_m2": 0.35, "asymmetry": 0.0, "isotope": "61Ni", "quadrupole_coupling_size_MHz": 1.38, "highest_NQR_line_MHz": 0.692}, "Ni2": {"Vzz_1e21_V_per_m2": 1.46, "asymmetry": 0.46, "isotope": "61Ni", "quadrupole_coupling_size_MHz": 5.71, "highest_NQR_line_MHz": 2.95}, "Al": {"Vzz_1e21_V_per_m2": -1.74, "asymmetry": 0.26, "Vzz_axis": "towards a neighbouring Ni", "isotope": "27Al", "quadrupole_coupling_size_MHz": 6.16, "highest_NQR_line_MHz": 1.82}, "Si": {"Vzz_1e21_V_per_m2": -3.18, "asymmetry": 0.0}}}, "structure": {"cell": {"a": 6.468, "c": 7.753}, "sites": [["Ni", "3a", 0, 0, 0], ["Ni", "9b", 0.0339, 0.2638, 0.485], ["Al", "9b", 0.1077, 0.7075, 0.9112], ["Si", "3a", 0, 0, 0.7063]], "relaxed_in": "r²SCAN", "starting_structure": "a calculated one, made by putting other elements into a structure from the Materials Project or the Crystallography Open Database and relaxing it with the learned potential PET-OMat"}, "ground_state": {"method": "r²SCAN", "program": "our DFT code", "energy_above_hull_meV_per_atom": 0, "magnetic_order": "none"}, "notes_on_the_results": {"notes": ["By Löwdin's projections, Al's p orbital along the axis of Vzz holds 0.89 electrons, and the two across it 0.78 each on average. These counts move charge from anions to cations, so they compare only between sites with like neighbours, and to about 0.03 electron. In our tests an imbalance of under 0.2 electron followed the gradient poorly.", "The gradient at Ni1 and Ni2 is less sure than the known error says. In our repeats of gradients over 0.3 × 10²¹ V/m² that passed our other checks, our DFT code's and VASP's sizes differed by over a quarter at 17 of 48 sites of Ni and 12 of 44 of Ir, against 4% of all others.", "At Ni1, Ni2 and Si, a coarser mesh of k-points may change the gradient by up to a quarter, or by 0.04 × 10²¹ V/m² where it is small.", "The remaining notes are on the crystal's structure and ground state.", "Learned potentials relaxed some other structures of this formula and put them higher, and DFT didn't calculate them, so one may still be lower."]}, "run_times": {"this_property": ["Our DFT code, r²SCAN single point with electric field gradients, 2 runs (8 atoms): 18 s (2,000 k-points) and 39 s (4,394 k-points) on 16 vCPUs (AMD EPYC).", "Our DFT code, r²SCAN single point (8 atoms, 1,024 k-points): 46 s on 4 vCPUs (AMD EPYC).", "Together these used 18 vCPU-minutes."]}}